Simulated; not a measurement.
{"material": "amorphous PrYO₃ on 4H-SiC", "family": "amorphous insulators on GaN and silicon carbide", "design": {"channel": "4H-SiC", "host": "Y", "guest": "Pr", "share": 0.5, "nitrogen": 0}, "what": "one periodic stack of amorphous PrYO₃ and 4H-SiC(0001), with two interfaces", "formula": "Pr18Y18C120H24O66Si120", "method": "Quenched from the melt with the learned potential PET-MAD, and partly relaxed in r²SCAN (our DFT code) with the channel's inner planes held. The barriers use this stack's line-up, HSE06 edges for the channel, and dielectric-dependent PBE0 edges for the vibrating glass. The channel is two mirrored halves, whose backs are capped with hydrogen and face each other across a gap.", "check_against_measurements": {"summary": "Barriers for holes were compared with 18 photoemission values from three groups, mostly of simple oxides on GaN. A change of insulator within one group's values was 0.63 eV off, against 1.03 eV for predicting no change, but among the metal oxides alone it was hardly better than predicting no change. Barriers for electrons failed the same check (1.6 eV off, no better than no change), and oxynitrides, the interface's own dipole and the other properties are unchecked.", "properties": {"barrier for holes": {"bar": "missed, with an error in a change of 0.63 eV, where 0.5 was allowed and predicting no change gives 1.03", "least_change_taken_as_resolved": "0.65 eV"}}, "failed": {"barrier for electrons": "an error in a change of 1.63 eV, against a bar of 0.50 and 1.60 for predicting no change"}}, "known_limit": "Against 12 measured cases on GaN and SiC, ten of this method's conduction edges were within about 0.8 eV, as often high as low. MgO's was about 3 eV too low, and that of an oxide of Al and Ti 1.5 eV too high. So a change in the barrier for electrons between insulators was no better than predicting none. Where our DFT code holds a lanthanide's 4f shell in the core, it uses pslibrary's PAW files with an added f projector. That projector was set by agreement with VASP, so a repeat in VASP isn't wholly independent.", "caveats": ["The learned potential treated Pr as La. DFT has Pr with its 4f shell in the core, so the edges leave out any 4f levels.", "By our own rule, a cell is partly crystallised if its cations' strongest Bragg peak is over half a perfect crystal's. Glassy ones have 0.15 to 0.4 of it, and some lie between.", "The hybrid's gaps of these glasses can miss those of real films by about 2 eV either way. Silica's is 9.9 eV against a measured 8.9 (Afanas'ev and Stesmans, 2000), and MgO's barriers on GaN are 2.3 eV for holes and 0.1 for electrons, against a measured 1.2 and 2.8 (Supardan and colleagues, 2019)."], "quench_ps": 13.8, "partly_crystallised": false, "strongest_bragg_peak_of_the_cations": 0.36, "barriers_ev": {"electrons": 0.534, "holes": 1.713}, "r2scan_gap_at_one_k_point_ev": 1.561, "largest_force_left_ev_angstrom": 0.08, "structure_from_learned_potential": {"lattice_angstrom": [[9.228, 5.328, 0.0], [-9.228, 5.328, 0.0], [0.0, 0.0, 46.052]], "sites_fractional": [["Si", 0.0051, 0.5, 0.594], ["Si", 0.1671, 0.8338, 0.5925], ["Si", 0.9983, 0.9985, 0.5955], ["Si", 0.1704, 0.3371, 0.5968], ["Si", 0.3403, 0.6737, 0.5949], ["Si", 0.3319, 0.1666, 0.5971], ["Si", 0.5041, 0.5036, 0.5977], ["Si", 0.6686, 0.8382, 0.596], ["Si", 0.4944, 0.9975, 0.5951], ["Si", 0.6692, 0.3327, 0.5975], ["Si", 0.8384, 0.6643, 0.5955], ["Si", 0.8379, 0.1667, 0.5951], ["C", 0.17, 0.6683, 0.5807], ["C", 0.3324, 0.0029, 0.5809], ["C", 0.1671, 0.1681, 0.5827], ["C", 0.3369, 0.5025, 0.5824], ["C", 0.5034, 0.8369, 0.5807], ["C", 0.5016, 0.3336, 0.5834], ["C", 0.6707, 0.669, 0.5829], ["C", 0.8348, 0.0005, 0.5808], ["C", 0.6671, 0.1659, 0.5827], ["C", 0.8348, 0.4971, 0.5816], ["C", 0.9998, 0.833, 0.581], ["C", 0.0039, 0.3334, 0.5811], ["Si", 0.1673, 0.6672, 0.54], ["Si", 0.3329, 0.0006, 0.5402], ["Si", 0.1668, 0.1673, 0.5412], ["Si", 0.3341, 0.5001, 0.5411], ["Si", 0.5009, 0.834, 0.5403], ["Si", 0.5002, 0.3334, 0.5416], ["Si", 0.6671, 0.667, 0.5413], ["Si", 0.8334, 0.9999, 0.5404], ["Si", 0.6667, 0.1667, 0.5412], ["Si", 0.8328, 0.4989, 0.5407], ["Si", 0.9998, 0.8332, 0.5402], ["Si", 0.0009, 0.333, 0.5404], ["C", 0.1667, 0.5, 0.5269], ["C", 0.3333, 0.8333, 0.5269], ["C", 0.1667, 1.0, 0.5269], ["C", 0.3333, 0.3333, 0.5269], ["C", 0.5, 0.6667, 0.5269], ["C", 0.5, 0.1667, 0.5269], ["C", 0.6667, 0.5, 0.5269], ["C", 0.8333, 0.8333, 0.5269], ["C", 0.6667, 1.0, 0.5269], ["C", 0.8333, 0.3333, 0.5269], ["C", 0.0, 0.6667, 0.5269], ["C", 0.0, 0.1667, 0.5269], ["Si", 0.1667, 0.5, 0.4857], ["Si", 0.3333, 0.8333, 0.4857], ["Si", 0.1667, 1.0, 0.4857], ["Si", 0.3333, 0.3333, 0.4857], ["Si", 0.5, 0.6667, 0.4857], ["Si", 0.5, 0.1667, 0.4857], ["Si", 0.6667, 0.5, 0.4857], ["Si", 0.8333, 0.8333, 0.4857], ["Si", 0.6667, 1.0, 0.4857], ["Si", 0.8333, 0.3333, 0.4857], ["Si", 0.0, 0.6667, 0.4857], ["Si", 0.0, 0.1667, 0.4857], ["C", 0.1667, 0.6667, 0.472], ["C", 0.3333, 0.0, 0.472], ["C", 0.1667, 0.1667, 0.472], ["C", 0.3333, 0.5, 0.472], ["C", 0.5, 0.8333, 0.472], ["C", 0.5, 0.3333, 0.472], ["C", 0.6667, 0.6667, 0.472], ["C", 0.8333, 0.0, 0.472], ["C", 0.6667, 0.1667, 0.472], ["C", 0.8333, 0.5, 0.472], ["C", 0.0, 0.8333, 0.472], ["C", 0.0, 0.3333, 0.472], ["Si", 0.1667, 0.6667, 0.431], ["Si", 0.3333, 0.0, 0.431], ["Si", 0.1667, 0.1667, 0.431], ["Si", 0.3333, 0.5, 0.431], ["Si", 0.5, 0.8333, 0.431], ["Si", 0.5, 0.3333, 0.431], ["Si", 0.6667, 0.6667, 0.431], ["Si", 0.8333, 0.0, 0.431], ["Si", 0.6667, 0.1667, 0.431], ["Si", 0.8333, 0.5, 0.431], ["Si", 0.0, 0.8333, 0.431], ["Si", 0.0, 0.3333, 0.431], ["C", 1.0, 0.5, 0.4175], ["C", 0.1667, 0.8333, 0.4175], ["C", 0.0, 0.0, 0.4175], ["C", 0.1667, 0.3333, 0.4175], ["C", 0.3333, 0.6667, 0.4175], ["C", 0.3333, 0.1667, 0.4175], ["C", 0.5, 0.5, 0.4175], ["C", 0.6667, 0.8333, 0.4175], ["C", 0.5, 1.0, 0.4175], ["C", 0.6667, 0.3333, 0.4175], ["C", 0.8333, 0.6667, 0.4175], ["C", 0.8333, 0.1667, 0.4175], ["Si", 1.0, 0.5, 0.3764], ["Si", 0.1667, 0.8333, 0.3764], ["Si", 0.0, 0.0, 0.3764], ["Si", 0.1667, 0.3333, 0.3764], ["Si", 0.3333, 0.6667, 0.3764], ["Si", 0.3333, 0.1667, 0.3764], ["Si", 0.5, 0.5, 0.3764], ["Si", 0.6667, 0.8333, 0.3764], ["Si", 0.5, 1.0, 0.3764], ["Si", 0.6667, 0.3333, 0.3764], ["Si", 0.8333, 0.6667, 0.3764], ["Si", 0.8333, 0.1667, 0.3764], ["C", 0.1667, 0.6667, 0.3627], ["C", 0.3333, 0.0, 0.3627], ["C", 0.1667, 0.1667, 0.3627], ["C", 0.3333, 0.5, 0.3627], ["C", 0.5, 0.8333, 0.3627], ["C", 0.5, 0.3333, 0.3627], ["C", 0.6667, 0.6667, 0.3627], ["C", 0.8333, 0.0, 0.3627], ["C", 0.6667, 0.1667, 0.3627], ["C", 0.8333, 0.5, 0.3627], ["C", 0.0, 0.8333, 0.3627], ["C", 0.0, 0.3333, 0.3627], ["H", 0.1667, 0.6667, 0.3394], ["H", 0.3333, 0.0, 0.3394], ["H", 0.1667, 0.1667, 0.3394], ["H", 0.3333, 0.5, 0.3394], ["H", 0.5, 0.8333, 0.3394], ["H", 0.5, 0.3333, 0.3394], ["H", 0.6667, 0.6667, 0.3394], ["H", 0.8333, 0.0, 0.3394], ["H", 0.6667, 0.1667, 0.3394], ["H", 0.8333, 0.5, 0.3394], ["H", 0.0, 0.8333, 0.3394], ["H", 0.0, 0.3333, 0.3394], ["Si", 0.9987, 0.4998, 0.004], ["Si", 0.1659, 0.8363, 0.0001], ["Si", 0.0006, 0.004, 0.9986], ["Si", 0.1643, 0.3302, 0.0004], ["Si", 0.3275, 0.6652, 0.9981], ["Si", 0.3358, 0.1709, 0.9998], ["Si", 0.4977, 0.5025, 0.999], ["Si", 0.6679, 0.8347, 0.9975], ["Si", 0.4976, 0.0004, 0.9987], ["Si", 0.6678, 0.3409, 0.9998], ["Si", 0.8366, 0.6704, 0.9995], ["Si", 0.8259, 0.1677, 0.0004], ["C", 0.1664, 0.6694, 0.014], ["C", 0.3335, 0.0014, 0.0134], ["C", 0.1671, 0.1669, 0.0141], ["C", 0.33, 0.5009, 0.0131], ["C", 0.4978, 0.8325, 0.0118], ["C", 0.5006, 0.338, 0.0136], ["C", 0.6673, 0.6681, 0.0128], ["C", 0.8323, 0.0024, 0.0129], ["C", 0.6614, 0.1687, 0.0136], ["C", 0.8334, 0.5034, 0.0146], ["C", 0.0003, 0.8372, 0.0135], ["C", 0.9974, 0.3314, 0.0142], ["Si", 0.1669, 0.6672, 0.0549], ["Si", 0.3336, 0.0003, 0.0544], ["Si", 0.1667, 0.1664, 0.0546], ["Si", 0.3332, 0.5005, 0.0542], ["Si", 0.4996, 0.833, 0.0536], ["Si", 0.5001, 0.3343, 0.0544], ["Si", 0.6668, 0.6671, 0.0539], ["Si", 0.833, 1.0, 0.054], ["Si", 0.6651, 0.1665, 0.0545], ["Si", 0.8333, 0.5007, 0.0552], ["Si", 1.0, 0.8344, 0.0544], ["Si", 0.9996, 0.3328, 0.0551], ["C", 0.1667, 0.5, 0.0682], ["C", 0.3333, 0.8333, 0.0682], ["C", 0.1667, 1.0, 0.0682], ["C", 0.3333, 0.3333, 0.0682], ["C", 0.5, 0.6667, 0.0682], ["C", 0.5, 0.1667, 0.0682], ["C", 0.6667, 0.5, 0.0682], ["C", 0.8333, 0.8333, 0.0682], ["C", 0.6667, 1.0, 0.0682], ["C", 0.8333, 0.3333, 0.0682], ["C", 0.0, 0.6667, 0.0682], ["C", 0.0, 0.1667, 0.0682], ["Si", 0.1667, 0.5, 0.1093], ["Si", 0.3333, 0.8333, 0.1093], ["Si", 0.1667, 1.0, 0.1093], ["Si", 0.3333, 0.3333, 0.1093], ["Si", 0.5, 0.6667, 0.1093], ["Si", 0.5, 0.1667, 0.1093], ["Si", 0.6667, 0.5, 0.1093], ["Si", 0.8333, 0.8333, 0.1093], ["Si", 0.6667, 1.0, 0.1093], ["Si", 0.8333, 0.3333, 0.1093], ["Si", 0.0, 0.6667, 0.1093], ["Si", 0.0, 0.1667, 0.1093], ["C", 0.1667, 0.6667, 0.123], ["C", 0.3333, 0.0, 0.123], ["C", 0.1667, 0.1667, 0.123], ["C", 0.3333, 0.5, 0.123], ["C", 0.5, 0.8333, 0.123], ["C", 0.5, 0.3333, 0.123], ["C", 0.6667, 0.6667, 0.123], ["C", 0.8333, 0.0, 0.123], ["C", 0.6667, 0.1667, 0.123], ["C", 0.8333, 0.5, 0.123], ["C", 0.0, 0.8333, 0.123], ["C", 0.0, 0.3333, 0.123], ["Si", 0.1667, 0.6667, 0.164], ["Si", 0.3333, 0.0, 0.164], ["Si", 0.1667, 0.1667, 0.164], ["Si", 0.3333, 0.5, 0.164], ["Si", 0.5, 0.8333, 0.164], ["Si", 0.5, 0.3333, 0.164], ["Si", 0.6667, 0.6667, 0.164], ["Si", 0.8333, 0.0, 0.164], ["Si", 0.6667, 0.1667, 0.164], ["Si", 0.8333, 0.5, 0.164], ["Si", 0.0, 0.8333, 0.164], ["Si", 0.0, 0.3333, 0.164], ["C", 1.0, 0.5, 0.1776], ["C", 0.1667, 0.8333, 0.1776], ["C", 0.0, 0.0, 0.1776], ["C", 0.1667, 0.3333, 0.1776], ["C", 0.3333, 0.6667, 0.1776], ["C", 0.3333, 0.1667, 0.1776], ["C", 0.5, 0.5, 0.1776], ["C", 0.6667, 0.8333, 0.1776], ["C", 0.5, 1.0, 0.1776], ["C", 0.6667, 0.3333, 0.1776], ["C", 0.8333, 0.6667, 0.1776], ["C", 0.8333, 0.1667, 0.1776], ["Si", 1.0, 0.5, 0.2187], ["Si", 0.1667, 0.8333, 0.2187], ["Si", 0.0, 0.0, 0.2187], ["Si", 0.1667, 0.3333, 0.2187], ["Si", 0.3333, 0.6667, 0.2187], ["Si", 0.3333, 0.1667, 0.2187], ["Si", 0.5, 0.5, 0.2187], ["Si", 0.6667, 0.8333, 0.2187], ["Si", 0.5, 1.0, 0.2187], ["Si", 0.6667, 0.3333, 0.2187], ["Si", 0.8333, 0.6667, 0.2187], ["Si", 0.8333, 0.1667, 0.2187], ["C", 0.1667, 0.6667, 0.2324], ["C", 0.3333, 0.0, 0.2324], ["C", 0.1667, 0.1667, 0.2324], ["C", 0.3333, 0.5, 0.2324], ["C", 0.5, 0.8333, 0.2324], ["C", 0.5, 0.3333, 0.2324], ["C", 0.6667, 0.6667, 0.2324], ["C", 0.8333, 0.0, 0.2324], ["C", 0.6667, 0.1667, 0.2324], ["C", 0.8333, 0.5, 0.2324], ["C", 0.0, 0.8333, 0.2324], ["C", 0.0, 0.3333, 0.2324], ["H", 0.1667, 0.6667, 0.2556], ["H", 0.3333, 0.0, 0.2556], ["H", 0.1667, 0.1667, 0.2556], ["H", 0.3333, 0.5, 0.2556], ["H", 0.5, 0.8333, 0.2556], ["H", 0.5, 0.3333, 0.2556], ["H", 0.6667, 0.6667, 0.2556], ["H", 0.8333, 0.0, 0.2556], ["H", 0.6667, 0.1667, 0.2556], ["H", 0.8333, 0.5, 0.2556], ["H", 0.0, 0.8333, 0.2556], ["H", 0.0, 0.3333, 0.2556], ["Y", 0.9648, 0.1751, 0.9351], ["O", 0.4875, 0.5066, 0.9639], ["O", 0.1875, 0.7888, 0.908], ["O", 0.8477, 0.1647, 0.6302], ["Y", 0.7573, 0.5603, 0.7368], ["O", 0.4624, 0.1269, 0.9034], ["O", 0.2531, 0.2201, 0.8448], ["Pr", 0.7917, 0.7852, 0.6637], ["O", 0.3659, 0.0214, 0.8402], ["O", 0.725, 0.5421, 0.6885], ["Y", 0.5751, 0.5988, 0.7978], ["O", 0.4678, 0.9873, 0.6297], ["O", 0.3823, 0.3599, 0.7905], ["Y", 0.5758, 0.078, 0.8639], ["Y", 0.2765, 0.1133, 0.8062], ["O", 0.67, 0.3219, 0.7437], ["O", 0.7346, 0.7626, 0.88], ["Pr", 0.6502, 0.2923, 0.7985], ["O", 0.6405, 0.0617, 0.8188], ["O", 0.4473, 0.8512, 0.876], ["O", 0.8679, 0.3197, 0.789], ["Y", 0.0169, 0.5535, 0.791], ["O", 0.85, 0.5503, 0.9004], ["O", 0.9823, 0.5608, 0.8399], ["O", 0.813, 0.1763, 0.9653], ["O", 0.7482, 0.8378, 0.7962], ["O", 0.6775, 0.3361, 0.6335], ["O", 0.1133, 0.6783, 0.678], ["O", 0.1634, 0.7948, 0.7948], ["O", 0.4842, 0.1135, 0.6833], ["Pr", 0.6505, 0.0591, 0.6622], ["O", 0.4707, 0.6876, 0.9164], ["O", 0.7302, 0.9282, 0.6928], ["O", 0.5713, 0.6047, 0.7482], ["O", 0.7676, 0.0716, 0.7524], ["Pr", 0.0163, 0.1678, 0.6667], ["O", 0.4368, 0.0985, 0.7786], ["O", 0.2255, 0.5373, 0.8628], ["O", 0.8561, 0.6594, 0.6307], ["Y", 0.4584, 0.1272, 0.7304], ["Y", 0.3066, 0.4749, 0.9329], ["Y", 0.9435, 0.8158, 0.7909], ["Y", 0.0821, 0.0187, 0.7292], ["O", 0.9892, 0.9871, 0.6306], ["Y", 0.4813, 0.658, 0.8684], ["O", 0.0381, 0.9684, 0.6834], ["O", 0.3026, 0.6557, 0.9626], ["O", 0.0775, 0.0514, 0.7816], ["Pr", 0.9533, 0.3797, 0.8729], ["O", 0.2789, 0.5506, 0.7037], ["O", 0.9822, 0.8299, 0.8412], ["O", 0.2361, 0.937, 0.7198], ["Pr", 0.9366, 0.9917, 0.8647], ["O", 0.8817, 0.8133, 0.7419], ["O", 0.9763, 0.2157, 0.8426], ["O", 0.1659, 0.8315, 0.9648], ["O", 0.1728, 0.3455, 0.6328], ["Pr", 0.8985, 0.3026, 0.7336], ["O", 0.4405, 0.4428, 0.9006], ["Y", 0.4512, 0.3007, 0.8701], ["O", 0.6855, 0.3621, 0.9649], ["Y", 0.4007, 0.8332, 0.9263], ["Pr", 0.2066, 0.0197, 0.9308], ["O", 0.4583, 0.8463, 0.7464], ["O", 0.879, 0.3076, 0.6834], ["O", 0.6745, 0.8331, 0.9626], ["Pr", 0.2026, 0.7773, 0.8566], ["Pr", 0.4922, 0.3393, 0.6671], ["O", 0.1527, 0.3186, 0.9653], ["Y", 0.6411, 0.1939, 0.9355], ["O", 0.3245, 0.1595, 0.6328], ["Pr", 0.2115, 0.708, 0.7272], ["Pr", 0.6782, 0.6643, 0.9302], ["Y", 0.7968, 0.5979, 0.8569], ["Pr", 0.4297, 0.8759, 0.7948], ["O", 0.3488, 0.6899, 0.6296], ["O", 0.0087, 0.0152, 0.9634], ["O", 0.4981, 0.0019, 0.9626], ["Y", 0.6714, 0.8505, 0.7377], ["O", 0.432, 0.6691, 0.8181], ["O", 0.7704, 0.155, 0.9012], ["O", 0.8507, 0.6685, 0.9643], ["O", 0.0637, 0.4097, 0.9193], ["O", 0.1738, 0.4907, 0.7739], ["Pr", 0.8559, 0.0959, 0.798], ["Y", 0.2077, 0.5468, 0.6591], ["O", 0.3601, 0.2534, 0.7155], ["O", 0.0666, 0.2163, 0.7196], ["Pr", 0.3113, 0.4159, 0.7403], ["O", 0.51, 0.5061, 0.633], ["O", 0.6657, 0.3211, 0.8535], ["Y", 0.8752, 0.496, 0.6619], ["O", 0.7842, 0.5714, 0.7921], ["O", 0.5633, 0.5168, 0.8437], ["O", 0.6704, 0.8523, 0.6311], ["Pr", 0.2244, 0.4062, 0.8221], ["O", 0.3427, 0.1733, 0.9649], ["Pr", 0.0087, 0.5993, 0.9383], ["O", 0.0605, 0.0859, 0.9047], ["O", 0.0205, 0.5011, 0.6289], ["O", 0.9693, 0.5642, 0.7434], ["Pr", 0.2304, 0.939, 0.6637]]}, "structure_after_r2scan": {"lattice_angstrom": [[9.228, 5.328, 0.0], [-9.228, 5.328, 0.0], [0.0, 0.0, 46.052]], "sites_fractional": [["Si", 0.0034, 0.4979, 0.5946], ["Si", 0.1673, 0.8328, 0.5863], ["Si", 0.9983, 0.9995, 0.5957], ["Si", 0.17, 0.3372, 0.5972], ["Si", 0.3412, 0.6721, 0.5951], ["Si", 0.3298, 0.1663, 0.5975], ["Si", 0.5045, 0.504, 0.5979], ["Si", 0.6679, 0.838, 0.5955], ["Si", 0.4943, 0.9956, 0.5949], ["Si", 0.6688, 0.3309, 0.5974], ["Si", 0.8375, 0.6621, 0.5956], ["Si", 0.8359, 0.165, 0.5951], ["C", 0.1696, 0.6665, 0.5809], ["C", 0.3318, 0.0026, 0.5808], ["C", 0.1665, 0.1681, 0.5829], ["C", 0.3366, 0.5016, 0.5826], ["C", 0.502, 0.8352, 0.5805], ["C", 0.5008, 0.3326, 0.5839], ["C", 0.6711, 0.6686, 0.5829], ["C", 0.8349, 1.0, 0.5808], ["C", 0.6659, 0.1645, 0.5826], ["C", 0.8346, 0.4962, 0.5818], ["C", 0.9998, 0.8327, 0.5812], ["C", 0.003, 0.3329, 0.5815], ["Si", 0.1671, 0.6659, 0.5395], ["Si", 0.3336, 0.0015, 0.5395], ["Si", 0.1667, 0.1678, 0.5414], ["Si", 0.3344, 0.5, 0.5413], ["Si", 0.5011, 0.8336, 0.5403], ["Si", 0.4999, 0.3334, 0.5418], ["Si", 0.667, 0.6665, 0.5414], ["Si", 0.8337, 0.0003, 0.5405], ["Si", 0.6668, 0.1663, 0.5412], ["Si", 0.8324, 0.4982, 0.5408], ["Si", 0.9991, 0.8333, 0.5396], ["Si", 0.0004, 0.3325, 0.5407], ["C", 0.1667, 0.5, 0.5269], ["C", 0.3333, 0.8333, 0.5269], ["C", 0.1667, 1.0, 0.5269], ["C", 0.3333, 0.3333, 0.5269], ["C", 0.5, 0.6667, 0.5269], ["C", 0.5, 0.1667, 0.5269], ["C", 0.6667, 0.5, 0.5269], ["C", 0.8333, 0.8333, 0.5269], ["C", 0.6667, 1.0, 0.5269], ["C", 0.8333, 0.3333, 0.5269], ["C", 0.0, 0.6667, 0.5269], ["C", 0.0, 0.1667, 0.5269], ["Si", 0.1667, 0.5, 0.4857], ["Si", 0.3333, 0.8333, 0.4857], ["Si", 0.1667, 1.0, 0.4857], ["Si", 0.3333, 0.3333, 0.4857], ["Si", 0.5, 0.6667, 0.4857], ["Si", 0.5, 0.1667, 0.4857], ["Si", 0.6667, 0.5, 0.4857], ["Si", 0.8333, 0.8333, 0.4857], ["Si", 0.6667, 1.0, 0.4857], ["Si", 0.8333, 0.3333, 0.4857], ["Si", 0.0, 0.6667, 0.4857], ["Si", 0.0, 0.1667, 0.4857], ["C", 0.1667, 0.6667, 0.472], ["C", 0.3333, 0.0, 0.472], ["C", 0.1667, 0.1667, 0.472], ["C", 0.3333, 0.5, 0.472], ["C", 0.5, 0.8333, 0.472], ["C", 0.5, 0.3333, 0.472], ["C", 0.6667, 0.6667, 0.472], ["C", 0.8333, 0.0, 0.472], ["C", 0.6667, 0.1667, 0.472], ["C", 0.8333, 0.5, 0.472], ["C", 0.0, 0.8333, 0.472], ["C", 0.0, 0.3333, 0.472], ["Si", 0.1667, 0.6667, 0.431], ["Si", 0.3333, 0.0, 0.431], ["Si", 0.1667, 0.1667, 0.431], ["Si", 0.3333, 0.5, 0.431], ["Si", 0.5, 0.8333, 0.431], ["Si", 0.5, 0.3333, 0.431], ["Si", 0.6667, 0.6667, 0.431], ["Si", 0.8333, 0.0, 0.431], ["Si", 0.6667, 0.1667, 0.431], ["Si", 0.8333, 0.5, 0.431], ["Si", 0.0, 0.8333, 0.431], ["Si", 0.0, 0.3333, 0.431], ["C", 1.0, 0.5, 0.4175], ["C", 0.1667, 0.8333, 0.4175], ["C", 0.0, 0.0, 0.4175], ["C", 0.1667, 0.3333, 0.4175], ["C", 0.3333, 0.6667, 0.4175], ["C", 0.3333, 0.1667, 0.4175], ["C", 0.5, 0.5, 0.4175], ["C", 0.6667, 0.8333, 0.4175], ["C", 0.5, 1.0, 0.4175], ["C", 0.6667, 0.3333, 0.4175], ["C", 0.8333, 0.6667, 0.4175], ["C", 0.8333, 0.1667, 0.4175], ["Si", 1.0, 0.5, 0.3764], ["Si", 0.1667, 0.8333, 0.3764], ["Si", 0.0, 0.0, 0.3764], ["Si", 0.1667, 0.3333, 0.3764], ["Si", 0.3333, 0.6667, 0.3764], ["Si", 0.3333, 0.1667, 0.3764], ["Si", 0.5, 0.5, 0.3764], ["Si", 0.6667, 0.8333, 0.3764], ["Si", 0.5, 1.0, 0.3764], ["Si", 0.6667, 0.3333, 0.3764], ["Si", 0.8333, 0.6667, 0.3764], ["Si", 0.8333, 0.1667, 0.3764], ["C", 0.1667, 0.6667, 0.3627], ["C", 0.3333, 0.0, 0.3627], ["C", 0.1667, 0.1667, 0.3627], ["C", 0.3333, 0.5, 0.3627], ["C", 0.5, 0.8333, 0.3627], ["C", 0.5, 0.3333, 0.3627], ["C", 0.6667, 0.6667, 0.3627], ["C", 0.8333, 0.0, 0.3627], ["C", 0.6667, 0.1667, 0.3627], ["C", 0.8333, 0.5, 0.3627], ["C", 0.0, 0.8333, 0.3627], ["C", 0.0, 0.3333, 0.3627], ["H", 0.1667, 0.6667, 0.3394], ["H", 0.3333, 0.0, 0.3394], ["H", 0.1667, 0.1667, 0.3394], ["H", 0.3333, 0.5, 0.3394], ["H", 0.5, 0.8333, 0.3394], ["H", 0.5, 0.3333, 0.3394], ["H", 0.6667, 0.6667, 0.3394], ["H", 0.8333, 0.0, 0.3394], ["H", 0.6667, 0.1667, 0.3394], ["H", 0.8333, 0.5, 0.3394], ["H", 0.0, 0.8333, 0.3394], ["H", 0.0, 0.3333, 0.3394], ["Si", 0.9989, 0.4976, 0.0096], ["Si", 0.1651, 0.8349, 0.9999], ["Si", 0.0016, 0.0015, 0.9986], ["Si", 0.166, 0.3274, 0.0003], ["Si", 0.3278, 0.6609, 0.998], ["Si", 0.3359, 0.1685, 0.9993], ["Si", 0.4976, 0.4994, 0.9992], ["Si", 0.668, 0.8325, 0.9969], ["Si", 0.4973, 0.9977, 0.9984], ["Si", 0.6669, 0.3363, 0.9994], ["Si", 0.8375, 0.6689, 0.9989], ["Si", 0.8249, 0.1644, 1.0], ["C", 0.1662, 0.6668, 0.0138], ["C", 0.3332, 0.9991, 0.0131], ["C", 0.1676, 0.1648, 0.014], ["C", 0.33, 0.4983, 0.0132], ["C", 0.4974, 0.8298, 0.0114], ["C", 0.5012, 0.3354, 0.0134], ["C", 0.668, 0.6662, 0.0123], ["C", 0.8325, 0.0005, 0.0124], ["C", 0.6616, 0.166, 0.0134], ["C", 0.8332, 0.5008, 0.0143], ["C", 0.9997, 0.8346, 0.0134], ["C", 0.9976, 0.3294, 0.0138], ["Si", 0.1676, 0.6677, 0.0556], ["Si", 0.3334, 0.0003, 0.0541], ["Si", 0.1673, 0.1661, 0.0544], ["Si", 0.3335, 0.4998, 0.0542], ["Si", 0.4999, 0.8323, 0.0534], ["Si", 0.4999, 0.3333, 0.0542], ["Si", 0.6672, 0.6672, 0.0536], ["Si", 0.8326, 0.9993, 0.0537], ["Si", 0.6644, 0.1655, 0.0543], ["Si", 0.8323, 0.5003, 0.0557], ["Si", 0.9998, 0.8344, 0.0542], ["Si", 0.9995, 0.3316, 0.0556], ["C", 0.1667, 0.5, 0.0682], ["C", 0.3333, 0.8333, 0.0682], ["C", 0.1667, 1.0, 0.0682], ["C", 0.3333, 0.3333, 0.0682], ["C", 0.5, 0.6667, 0.0682], ["C", 0.5, 0.1667, 0.0682], ["C", 0.6667, 0.5, 0.0682], ["C", 0.8333, 0.8333, 0.0682], ["C", 0.6667, 1.0, 0.0682], ["C", 0.8333, 0.3333, 0.0682], ["C", 0.0, 0.6667, 0.0682], ["C", 0.0, 0.1667, 0.0682], ["Si", 0.1667, 0.5, 0.1093], ["Si", 0.3333, 0.8333, 0.1093], ["Si", 0.1667, 1.0, 0.1093], ["Si", 0.3333, 0.3333, 0.1093], ["Si", 0.5, 0.6667, 0.1093], ["Si", 0.5, 0.1667, 0.1093], ["Si", 0.6667, 0.5, 0.1093], ["Si", 0.8333, 0.8333, 0.1093], ["Si", 0.6667, 1.0, 0.1093], ["Si", 0.8333, 0.3333, 0.1093], ["Si", 0.0, 0.6667, 0.1093], ["Si", 0.0, 0.1667, 0.1093], ["C", 0.1667, 0.6667, 0.123], ["C", 0.3333, 0.0, 0.123], ["C", 0.1667, 0.1667, 0.123], ["C", 0.3333, 0.5, 0.123], ["C", 0.5, 0.8333, 0.123], ["C", 0.5, 0.3333, 0.123], ["C", 0.6667, 0.6667, 0.123], ["C", 0.8333, 0.0, 0.123], ["C", 0.6667, 0.1667, 0.123], ["C", 0.8333, 0.5, 0.123], ["C", 0.0, 0.8333, 0.123], ["C", 0.0, 0.3333, 0.123], ["Si", 0.1667, 0.6667, 0.164], ["Si", 0.3333, 0.0, 0.164], ["Si", 0.1667, 0.1667, 0.164], ["Si", 0.3333, 0.5, 0.164], ["Si", 0.5, 0.8333, 0.164], ["Si", 0.5, 0.3333, 0.164], ["Si", 0.6667, 0.6667, 0.164], ["Si", 0.8333, 0.0, 0.164], ["Si", 0.6667, 0.1667, 0.164], ["Si", 0.8333, 0.5, 0.164], ["Si", 0.0, 0.8333, 0.164], ["Si", 0.0, 0.3333, 0.164], ["C", 1.0, 0.5, 0.1776], ["C", 0.1667, 0.8333, 0.1776], ["C", 0.0, 0.0, 0.1776], ["C", 0.1667, 0.3333, 0.1776], ["C", 0.3333, 0.6667, 0.1776], ["C", 0.3333, 0.1667, 0.1776], ["C", 0.5, 0.5, 0.1776], ["C", 0.6667, 0.8333, 0.1776], ["C", 0.5, 1.0, 0.1776], ["C", 0.6667, 0.3333, 0.1776], ["C", 0.8333, 0.6667, 0.1776], ["C", 0.8333, 0.1667, 0.1776], ["Si", 1.0, 0.5, 0.2187], ["Si", 0.1667, 0.8333, 0.2187], ["Si", 0.0, 0.0, 0.2187], ["Si", 0.1667, 0.3333, 0.2187], ["Si", 0.3333, 0.6667, 0.2187], ["Si", 0.3333, 0.1667, 0.2187], ["Si", 0.5, 0.5, 0.2187], ["Si", 0.6667, 0.8333, 0.2187], ["Si", 0.5, 1.0, 0.2187], ["Si", 0.6667, 0.3333, 0.2187], ["Si", 0.8333, 0.6667, 0.2187], ["Si", 0.8333, 0.1667, 0.2187], ["C", 0.1667, 0.6667, 0.2324], ["C", 0.3333, 0.0, 0.2324], ["C", 0.1667, 0.1667, 0.2324], ["C", 0.3333, 0.5, 0.2324], ["C", 0.5, 0.8333, 0.2324], ["C", 0.5, 0.3333, 0.2324], ["C", 0.6667, 0.6667, 0.2324], ["C", 0.8333, 0.0, 0.2324], ["C", 0.6667, 0.1667, 0.2324], ["C", 0.8333, 0.5, 0.2324], ["C", 0.0, 0.8333, 0.2324], ["C", 0.0, 0.3333, 0.2324], ["H", 0.1667, 0.6667, 0.2556], ["H", 0.3333, 0.0, 0.2556], ["H", 0.1667, 0.1667, 0.2556], ["H", 0.3333, 0.5, 0.2556], ["H", 0.5, 0.8333, 0.2556], ["H", 0.5, 0.3333, 0.2556], ["H", 0.6667, 0.6667, 0.2556], ["H", 0.8333, 0.0, 0.2556], ["H", 0.6667, 0.1667, 0.2556], ["H", 0.8333, 0.5, 0.2556], ["H", 0.0, 0.8333, 0.2556], ["H", 0.0, 0.3333, 0.2556], ["Y", 0.9644, 0.1597, 0.9355], ["O", 0.4853, 0.5009, 0.9641], ["O", 0.19, 0.7767, 0.909], ["O", 0.8419, 0.1618, 0.6302], ["Y", 0.7487, 0.5389, 0.7367], ["O", 0.4596, 0.1141, 0.9027], ["O", 0.2607, 0.1995, 0.8465], ["Pr", 0.78, 0.7765, 0.6622], ["O", 0.3552, 0.9763, 0.8366], ["O", 0.726, 0.5428, 0.688], ["Y", 0.5819, 0.5887, 0.7996], ["O", 0.461, 0.9844, 0.6291], ["O", 0.3913, 0.3448, 0.7916], ["Y", 0.5721, 0.0601, 0.8628], ["Y", 0.2777, 0.1002, 0.8067], ["O", 0.668, 0.3012, 0.7427], ["O", 0.7506, 0.7461, 0.882], ["Pr", 0.6463, 0.2709, 0.7976], ["O", 0.6367, 0.0409, 0.8178], ["O", 0.452, 0.8387, 0.8774], ["O", 0.855, 0.2828, 0.7851], ["Y", 0.0107, 0.5151, 0.7903], ["O", 0.8664, 0.5221, 0.8982], ["O", 0.9859, 0.5308, 0.8385], ["O", 0.8157, 0.1751, 0.9648], ["O", 0.7734, 0.8172, 0.8098], ["O", 0.6797, 0.334, 0.6335], ["O", 0.1171, 0.6907, 0.678], ["O", 0.1566, 0.755, 0.7864], ["O", 0.4688, 0.099, 0.6841], ["Pr", 0.6408, 0.0526, 0.6615], ["O", 0.4706, 0.6749, 0.9166], ["O", 0.6944, 0.9044, 0.6911], ["O", 0.5681, 0.5991, 0.7501], ["O", 0.8252, 0.0322, 0.7486], ["Pr", 0.0106, 0.1663, 0.6652], ["O", 0.4311, 0.0847, 0.778], ["O", 0.2351, 0.5204, 0.8653], ["O", 0.8604, 0.6593, 0.6306], ["Y", 0.4451, 0.1345, 0.7303], ["Y", 0.3064, 0.4622, 0.9325], ["Y", 0.9515, 0.7895, 0.7921], ["Y", 0.0308, 0.0027, 0.7321], ["O", 0.9899, 0.9832, 0.6308], ["Y", 0.4892, 0.6494, 0.8689], ["O", 0.0052, 0.9544, 0.6853], ["O", 0.2973, 0.6456, 0.9625], ["O", 0.0723, 0.0285, 0.7841], ["Pr", 0.9569, 0.357, 0.8735], ["O", 0.2784, 0.5676, 0.7066], ["O", 0.0067, 0.8042, 0.8434], ["O", 0.2157, 0.9504, 0.7206], ["Pr", 0.9504, 0.9677, 0.8634], ["O", 0.8773, 0.7788, 0.7456], ["O", 0.9828, 0.1932, 0.8412], ["O", 0.164, 0.8236, 0.9647], ["O", 0.1724, 0.3462, 0.6335], ["Pr", 0.8946, 0.2802, 0.7329], ["O", 0.4588, 0.4375, 0.9033], ["Y", 0.4571, 0.2935, 0.8719], ["O", 0.6898, 0.358, 0.9646], ["Y", 0.408, 0.825, 0.9272], ["Pr", 0.2085, 0.0088, 0.9314], ["O", 0.4526, 0.8429, 0.7468], ["O", 0.8704, 0.2953, 0.6826], ["O", 0.674, 0.8308, 0.9618], ["Pr", 0.2011, 0.7471, 0.8591], ["Pr", 0.4955, 0.3359, 0.6655], ["O", 0.1508, 0.3122, 0.9654], ["Y", 0.6437, 0.1905, 0.9347], ["O", 0.319, 0.1547, 0.6332], ["Pr", 0.1976, 0.719, 0.729], ["Pr", 0.6741, 0.652, 0.9312], ["Y", 0.8036, 0.5795, 0.8566], ["Pr", 0.4164, 0.859, 0.7958], ["O", 0.3457, 0.6855, 0.6298], ["O", 0.0112, 0.0085, 0.9633], ["O", 0.4995, 0.9997, 0.9622], ["Y", 0.6415, 0.8271, 0.7344], ["O", 0.4314, 0.6559, 0.818], ["O", 0.7668, 0.1442, 0.9004], ["O", 0.8525, 0.6596, 0.9638], ["O", 0.0624, 0.3986, 0.92], ["O", 0.1608, 0.4408, 0.7778], ["Pr", 0.8525, 0.0679, 0.7987], ["Y", 0.2106, 0.553, 0.661], ["O", 0.3996, 0.2969, 0.7127], ["O", 0.0824, 0.2279, 0.7166], ["Pr", 0.31, 0.4199, 0.74], ["O", 0.5138, 0.5111, 0.6332], ["O", 0.6567, 0.3, 0.8517], ["Y", 0.8734, 0.4922, 0.6622], ["O", 0.7806, 0.5443, 0.7928], ["O", 0.5642, 0.5053, 0.8453], ["O", 0.6672, 0.8534, 0.6305], ["Pr", 0.2325, 0.3877, 0.8236], ["O", 0.3444, 0.1713, 0.9644], ["Pr", 0.0141, 0.589, 0.9379], ["O", 0.0651, 0.0752, 0.9048], ["O", 0.0235, 0.5045, 0.6295], ["O", 0.9651, 0.5325, 0.7419], ["Pr", 0.2141, 0.9436, 0.6684]]}, "definitions": "The barrier for holes is the channel's valence edge less the insulator's, and that for electrons is the insulator's conduction edge less the channel's. By our own rule, the glass's valence edge passes over one filled level for every 20 anions, which in oxides usually puts it 0.2 to 0.7 eV under the highest, and with nitrogen can put it further. Its conduction edge passes over up to as many empty levels that are spread over fewer than ten atoms.", "run_times": ["r²SCAN and HSE06 on the channel's crystal in our DFT code (8 atoms): 8 s on 16 vCPUs (Intel Xeon).", "melt, quench and vibrations of the glass with PET-MAD, 6 runs (95 atoms): 1,879 to 1,915 s each on 4 vCPUs (AMD EPYC).", "r²SCAN relaxation of the glass in our DFT code, 6 runs (95 atoms): 164 to 748 s each on 16 vCPUs (AMD EPYC, Intel Xeon).", "levels of the glass in our DFT code, once with HSE06 and twice with dielectric-dependent PBE0, 6 runs (95 atoms): 259 to 414 s each on 16 vCPUs (AMD EPYC).", "melt and quench of the insulator on the channel with PET-MAD, 10 runs (270 atoms): 901 to 5,745 s each on 16 vCPUs (AMD EPYC, Intel Xeon).", "r²SCAN relaxation of the stack in our DFT code, 10 runs (366 atoms): 202 to 767 s each on 16 vCPUs (AMD EPYC, Intel Xeon)."]}